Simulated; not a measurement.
{"material": "amorphous Mg₄₅Fe₃₆Zr₁₉", "nominal_atomic_percent": {"Fe": 36.0, "Mg": 45.0, "Zr": 19.0}, "how_its_cells_were_made": "The learned potential PET-OMat-S 1.0 cooled 6 melts of about 100 atoms (starting temperature 1700 to 1800 K) at 18 to 20 K/ps, with its pressure corrected to DFT's, to 45% of their starting temperature, and then to 300 K in a few ps. VASP, in r²SCAN at one k-point, with collinear spin from a ferromagnetic start, then relaxed each glass's atoms and volume at 0 K. So fast a quench leaves more disorder than a real glass has, and the composition may really crystallise or unmix.", "caution": "Some of these results are doubtful; see the notes after them.", "cell": "Number 2 of 4. One cell's values scatter about the glass's.", "atoms_in_the_cell": {"Fe": 36, "Mg": 45, "Zr": 19}, "structure": {"method": "A learned potential's quench, relaxed in r²SCAN by VASP.", "cubic_cell_side_angstrom": 12.272, "positions_angstrom": {"Fe": [[2.06, 9.89, 1.31], [1.53, 7.16, 0.88], [11.32, 1.46, 9.49], [11.81, 7.67, 8.55], [7.77, 12.0, 6.55], [1.17, 9.44, 8.17], [1.3, 1.72, 8.55], [8.26, 5.02, 3.05], [0.36, 11.72, 2.32], [8.66, 1.97, 5.83], [9.5, 0.95, 7.97], [3.63, 12.07, 4.52], [8.73, 6.43, 11.35], [3.42, 3.31, 10.05], [8.53, 11.29, 8.83], [1.32, 0.7, 4.31], [8.17, 2.66, 3.58], [10.51, 11.62, 10.16], [1.62, 0.1, 0.11], [2.71, 0.05, 2.18], [5.35, 3.76, 11.36], [3.91, 10.33, 2.7], [9.78, 5.98, 1.25], [10.23, 6.0, 9.25], [11.87, 11.23, 4.73], [3.4, 2.02, 3.48], [11.77, 9.47, 9.9], [5.05, 5.26, 0.86], [9.9, 12.26, 5.61], [3.25, 10.3, 9.1], [0.64, 4.89, 0.46], [11.8, 3.62, 8.7], [0.4, 5.53, 9.75], [6.15, 6.01, 11.15], [8.09, 0.25, 4.08], [1.81, 10.56, 3.95]], "Mg": [[5.22, 5.87, 3.59], [4.89, 11.69, 7.18], [6.75, 1.73, 8.22], [10.18, 4.17, 4.8], [7.11, 4.33, 5.73], [7.87, 4.05, 0.47], [4.99, 6.83, 6.61], [5.91, 1.56, 5.15], [2.28, 6.14, 5.35], [1.63, 11.63, 6.75], [6.13, 1.17, 11.64], [3.29, 9.32, 6.16], [2.39, 7.99, 3.27], [3.09, 1.72, 6.47], [6.13, 10.82, 4.75], [10.52, 3.57, 1.8], [6.79, 8.7, 11.48], [1.12, 3.5, 4.67], [8.31, 1.18, 1.43], [6.81, 10.02, 1.92], [11.92, 5.56, 6.81], [6.04, 11.02, 9.74], [9.92, 11.13, 2.43], [9.68, 7.48, 6.84], [7.42, 7.24, 4.98], [9.08, 9.86, 4.98], [9.38, 3.77, 7.72], [7.72, 4.18, 9.96], [8.85, 1.52, 10.52], [5.44, 0.32, 2.36], [0.22, 8.53, 5.72], [5.12, 8.47, 3.91], [10.82, 1.35, 3.57], [8.45, 11.16, 11.78], [9.86, 7.22, 3.68], [0.98, 2.3, 1.96], [4.14, 4.0, 5.34], [4.76, 7.95, 9.6], [7.41, 6.58, 8.56], [11.86, 10.24, 0.08], [10.55, 4.09, 11.15], [0.01, 5.88, 2.93], [7.08, 9.35, 7.34], [12.04, 8.99, 2.66], [9.43, 8.62, 0.81]], "Zr": [[2.8, 4.88, 2.15], [11.23, 0.87, 0.11], [2.02, 4.15, 7.97], [3.64, 0.89, 9.69], [3.55, 2.2, 0.45], [11.53, 7.0, 11.56], [10.9, 10.71, 7.61], [0.94, 11.71, 9.85], [3.95, 11.05, 12.07], [9.35, 8.72, 9.75], [1.88, 8.69, 10.91], [5.8, 3.29, 2.45], [2.21, 7.13, 8.24], [4.19, 7.87, 0.85], [4.98, 4.52, 8.62], [7.16, 6.77, 1.51], [1.07, 2.78, 10.95], [2.89, 5.51, 11.18], [11.74, 1.67, 6.6]]}}, "density": {"method": "The volume that VASP's r²SCAN gave after the learned potential's quench.", "known_error": "Against 31 measured amorphous metals it was 3% high on average, and its root-mean-square error in a change was 9%.", "g_per_cm3": 4.35}, "notes_on_the_results": {"caution": ["Some or all of this alloy's cells have partly unmixed, into domains about as wide as a cell. So the values can depend on the cell's size, and needn't be a uniform glass's."]}}